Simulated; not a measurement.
{"formula": "Sr4Al6O12Se", "space_group": "I-43m", "property": "dielectric response", "method": {"name": "r²SCAN perturbation theory, at 0 K", "program": "dft", "known_error": "In our tests against measurements, in r²SCAN, electronic permittivities of main-group and closed-shell compounds were typically 4% too high (65 crystals), and static ones under 20 were 4% off (85, mostly measured at room temperature)."}, "notes": ["The indices and the reflectance, at normal incidence, hold well below the gap and above the vibrations, and the polarisability is by Clausius and Mossotti's relation.", "Tensors have x along a and y in the plane of a and b, and a Born tensor is that of the atom at its site's listed position, with a row for each direction of the field.", "The listed frequencies are harmonic, at Γ and transverse, with each degenerate set given once. Stability away from Γ wasn't calculated.", "The static permittivity is for a cell that keeps its shape, so it leaves out any part from a piezoelectric strain.", "The remaining notes are on the crystal's structure and ground state.", "The gap in r²SCAN is typically 20 to 30% too narrow, by our tests."], "structure": {"cell": {"a": 9.319}, "sites": [["Sr", "8c", 0.1921, 0.1921, 0.1921], ["Al", "12d", 0.25, 0.5, 0], ["O", "24g", 0.1537, 0.1537, 0.453], ["Se", "2a", 0, 0, 0]], "relaxed_in": "r²SCAN", "starting_structure": "a calculated one from the Materials Project"}, "values": {"static_permittivity": 9.06, "electronic_permittivity": 2.76, "ionic_permittivity": 6.31, "refractive_index": 1.66, "principal_refractive_indices": [1.66, 1.66, 1.66], "birefringence": 0.0, "reflectance_below_the_gap": 0.062, "electronic_polarisability_Å3_per_formula_unit": 35.7, "static_permittivity_tensor": [[9.06, 0, 0], [0, 9.06, 0], [0, 0, 9.06]], "electronic_permittivity_tensor": [[2.76, 0, 0], [0, 2.76, 0], [0, 0, 2.76]], "born_charges_e": [{"site": "Sr", "mean": 2.27, "tensor": [[2.27, -0.04, -0.04], [-0.04, 2.27, -0.04], [-0.04, -0.04, 2.27]]}, {"site": "Al", "mean": 2.49, "tensor": [[2.31, 0, 0], [0, 2.58, -0.02], [0, 0.02, 2.58]]}, {"site": "O", "mean": -1.85, "tensor": [[-1.84, 0.49, 0.01], [0.49, -1.84, 0.01], [0.01, 0.01, -1.85]]}, {"site": "Se", "mean": -1.87}], "infrared_active_frequencies_cm-1": [68, 100, 134, 187, 288, 392, 403, 629, 681, 863], "permittivity_that_each_adds": [3.86, 0.02, 0.37, 0.71, 0.0, 0.7, 0.08, 0.13, 0.06, 0.37], "other_optical_frequencies_cm-1": [50, 97, 120, 175, 194, 212, 248, 291, 389, 423, 445, 511, 518, 827, 891, 913, 937], "highest_polar_longitudinal_frequency_cm-1": 929}, "ground_state": {"method": "r²SCAN", "program": "dft", "energy_above_hull_meV_per_atom": 2, "magnetic_order": "none"}, "notes_on_the_results": {"notes": ["Of the 6.31 that the ions add to the mean permittivity, 3.86 comes from the vibration at 68 cm⁻¹ (kinetic energy 52% O and 35% Sr), 0.71 from that at 187 cm⁻¹ (48% O, 35% Sr and 17% Al) and 0.70 from that at 392 cm⁻¹ (57% O and 43% Al). The polar vibrations' mean frequency, weighted by what each adds and taken over inverse squares, is 84 cm⁻¹.", "The lowest optical vibration's kinetic energy is 56% Sr and 34% O, and the highest one's 80% O and 20% Al."]}, "run_times": {"this_property": ["r²SCAN DFPT Γ-point phonons, permittivity and Born charges with their ground state (23 atoms, 3×3×3 k-mesh, further k-points of its own for the field's response): 6 s on one H100 GPU."]}}